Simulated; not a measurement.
{"formula": "Hg3SnSe2F6", "space_group": "P-3m1", "property": "Bader charges", "method": {"name": "r²SCAN+rVV10, with Bader's analysis of the density", "program": "our DFT code", "known_error": "In our tests on over 100 crystals, our DFT code's and VASP's mean charges of an element differed by 0.01 e in the median, and by about 0.3 e at most, in perchlorates, where our DFT code's match a calculation with all the electrons."}, "notes": ["A Bader charge is not an oxidation state: in a salt it's usually smaller, and in an alloy it also counts how the atoms share the space.", "Our own script averages the atoms' charges, and gives any maximum of the density on a bond between two like atoms of a non-metal or metalloid to those atoms.", "The values leave out spin–orbit coupling.", "The remaining notes are on the crystal's structure and ground state.", "The gap of a halide in r²SCAN+rVV10 is typically 25 to 35% too narrow, by our tests."], "caution": "The crystal's structure or ground state is in some doubt; see the notes after the results.", "structure": {"cell": {"a": 7.742, "c": 4.57}, "sites": [["Hg", "3e", 0.5, 0, 0], ["Sn", "1b", 0, 0, 0.5], ["Se", "2d", "1/3", "2/3", 0.2383], ["F", "6i", 0.1224, 0.8776, 0.261]], "relaxed_in": "r²SCAN+rVV10", "starting_structure": "a calculated one, made by putting other elements into a structure from the Materials Project or the Crystallography Open Database and relaxing it with the learned potential PET-OMat"}, "values": {"mean_charges_e": {"Hg": 0.64, "Sn": 2.83, "Se": -0.07, "F": -0.77}, "mean_basin_volumes_Å3": {"Hg": 27.5, "Sn": 9.3, "Se": 27.2, "F": 15.2}}, "ground_state": {"method": "r²SCAN+rVV10", "program": "our DFT code", "energy_above_hull_meV_per_atom": 61, "magnetic_order": "none"}, "notes_on_the_results": {"notes": ["The remaining notes are on the crystal's structure and ground state.", "The crystal lies 61 meV per atom above another structure of this formula, one from Alexandria in space group C2/m."]}, "run_times": {"this_property": ["Our DFT code, r²SCAN+rVV10 single point with Bader charges (12 atoms, 200 k-points): 32 s on 4 vCPUs (Intel Xeon)."]}}